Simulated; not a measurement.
{"formula": "ZnS", "space_group": "P6_3mc", "property": "band gap under pressure", "method": {"name": "r²SCAN, from cells of slightly less and more volume with the shape and atoms relaxed, at 0 K", "program": "dft", "known_error": "In our tests of r²SCAN on nine mostly stiff crystals without moments, the gap's dE/d ln V was on average 1.0 eV from the measured one and its dE/dP 7 meV per GPa, though a soft crystal's error per GPa can be many times that."}, "notes": ["The remaining notes are on the crystal's structure and ground state.", "The gap in r²SCAN is typically 20 to 30% too narrow, by our tests."], "structure": {"cell": {"a": 3.809, "c": 18.688}, "sites": [["Zn", "2a", 0, 0, 0], ["Zn", "2b", "1/3", "2/3", 0.1668], ["Zn", "2b", "1/3", "2/3", 0.8332], ["S", "2a", 0, 0, 0.1251], ["S", "2b", "1/3", "2/3", 0.2916], ["S", "2b", "1/3", "2/3", 0.9581]], "relaxed_in": "r²SCAN", "starting_structure": "a calculated one from the Materials Project"}, "values": {"gap_slope_with_pressure_meV_per_GPa": 58.8, "gap_slope_with_log_volume_eV": -4.62, "least_direct_gap_slope_with_log_volume_eV": -4.62, "hydrostatic_bulk_modulus_GPa": 78.5}, "measured": ["Measured on ZnS (sphalerite, F-43m): bulk modulus 77.1 GPa (298 K, adiabatic).", "Measured on ZnS (β, F-43m): bulk modulus 76.6 GPa.", "Measured on ZnS (zincblende, F-43m): bulk modulus 77 GPa.", "Measured on ZnS (phase not stated): pressure slope of the gap 64 meV/GPa (linear coefficient).", "Measured on ZnS (phase not stated): pressure slope of the gap 64 meV/GPa.", "Measured on ZnS (β, F-43m): pressure slope of the gap 57 meV/GPa."], "ground_state": {"method": "r²SCAN", "program": "dft", "energy_above_hull_meV_per_atom": 0, "band_gap_eV": 2.73, "magnetic_order": "none"}, "notes_on_the_results": {"notes": ["With 2% less and more volume (steps of 0.02 in ln V), and the shape and atoms relaxed, the pressure changes by +1.64 and −1.50 GPa, which is a bulk modulus of 78.5 GPa. Each 1% of volume changes a by 0.34% and c by 0.32%.", "The r²SCAN gap changes by +93 meV when squeezed and by −92 meV when stretched, so dE/d ln V is −4.62 eV and dE/dP is 58.8 meV per GPa.", "The gap stays direct, so the least direct gap has nearly the same slope."]}, "run_times": {"this_property": ["r²SCAN relaxation in a fixed cell, 5 runs (12 atoms, 200 k-points): from 5 s (1 step) to 34 s (4 steps) on 16 vCPUs (AMD EPYC), summing to 68 s.", "r²SCAN single point with band energies, 3 runs (12 atoms, 72 k-points, bands at 24 k-points): 10 to 19 s each on 4 vCPUs, summing to 39 s.", "Together these used 21 vCPU-minutes."]}}